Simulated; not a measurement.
{"formula": "Zn4SeS3", "space_group": "P-43m", "property": "a dopant's or impurity's charge states, levels and formation energy", "of": {"defect": "Sn on Zn's site"}, "series": ["Guests on Zn's site in Zn4SeS3 (P-43m)", "Sn on Zn's site in different crystals"], "results": {"r²SCAN": {"method": {"name": "r²SCAN supercell at one k-point, searched from several starting structures in PBEsol, corrected for its size, and set against HSE06's band edges, with the energies of the states that are stable or nearly so from a larger supercell of 96 atoms", "program": "VASP 6.6.1 for the supercells and the alignment of the band edges, and our DFT code for the host's permittivities, gap in HSE06 and competing phases, with our own scripts for the search, the relaxations and the size correction", "known_error": "As it's run here, against 16 measured levels of s and p elements on a site (12 in Si or Ge), this method was 0.09 eV off on average, or 7% of the gap (34% at worst), where guessing mid-gap is 31% off. That passed our mark. It gave no value for 2 more. The tests of the method as it's run here weren't blind: the calculation, and our rules for which values count, were refined after results on those cases had been seen, though nothing was fitted to them. Formation energies were checked only for 8 interstitial 3d metals in Si, and were 0.43 eV (16%) from measured ones on average, and mostly too low.", "formation_energies": "They are VASP's, all raised by 0.01 eV, which is our DFT code's difference from it on single points at a charge of +1, each with its own elements. That is because VASP's PAW files here are lighter."}, "values": {"host_band_gap_in_HSE06_eV": 3.03, "stable_charges": [2, 1, 0], "transition_levels": [{"charges": "+2/+1", "above_valence_band_eV": 1.33, "below_conduction_band_eV": 1.7}, {"charges": "+1/0", "above_valence_band_eV": 1.54, "below_conduction_band_eV": 1.49}], "formation_energy_with_fermi_level_at_valence_band_top_eV": {"+2": -1.23, "+1": 0.11, "0": 1.65, "-1": 5.01, "-2": 8.46}, "formation_energy_with_fermi_level_in_mid_gap_eV": 1.62, "growth_for_these_energies": {"favours_the_defect": "most", "chemical_potentials_from_elements_at_0_K_eV": {"Sn": 0.0, "Zn": -0.79}, "in_equilibrium_with": ["the phases into which the crystal would decompose, in its place", "solid SnSe from the Materials Project", "solid ZnSe from the Materials Project"]}, "unpaired_electrons": {"+2": 0, "+1": 1, "0": 0}, "capture_of_a_carrier": {"charge_before": 0, "captures": "hole", "zero_phonon_line_eV": 1.54, "relaxation_energy_eV": 0.59, "mean_phonon_energy_meV": 26, "huang_rhys_factor": 22.6, "classical_barrier_to_nonradiative_capture_eV": 0.38, "emission_peak_if_radiative_eV": 0.95, "emission_width_at_300_K_eV": 0.43}}, "bader_charges": {"method": "Bader's partition of r²SCAN's density in our DFT code, on VASP's structures and spins, in units of e. They are usually much smaller than formal charges.", "by_the_cell's_charge": {"+2": {"guest": 1.57, "atom_that_it_replaces": 0.93, "nearest_neighbours": [{"element": "Se", "count": 1, "mean_charge": -0.73, "in_the_perfect_crystal": -0.84}, {"element": "S", "count": 3, "mean_charge": -0.89, "in_the_perfect_crystal": -0.97}]}, "+1": {"guest": 1.23, "atom_that_it_replaces": 0.93, "nearest_neighbours": [{"element": "Se", "count": 1, "mean_charge": -0.78, "in_the_perfect_crystal": -0.84}, {"element": "S", "count": 3, "mean_charge": -0.92, "in_the_perfect_crystal": -0.97}]}, "0": {"guest": 1.01, "atom_that_it_replaces": 0.93, "nearest_neighbours": [{"element": "Se", "count": 1, "mean_charge": -0.84, "in_the_perfect_crystal": -0.84}, {"element": "S", "count": 3, "mean_charge": -1.0, "in_the_perfect_crystal": -0.97}]}}}, "second_code": {"method": "Our DFT code repeated the stable states in r²SCAN as single points on VASP's structures and spins, with its own PAW files and its own energies of the elements. It then searched each for a lower electronic state, with the spin free and the atoms held. The structures, the band edges, any change in a larger supercell and any hydrogen-like estimate are taken from the first calculation, so those aren't checked.", "levels_above_valence_band": {"(+2/+1)": {"VASP_eV": 1.33, "dft_eV": 1.34, "difference_as_percent_of_the_gap": 0.3}, "(+1/0)": {"VASP_eV": 1.54, "dft_eV": 1.54, "difference_as_percent_of_the_gap": 0.2}}, "formation_energy_from_the_elements_in_mid_gap": {"VASP_eV": 2.41, "dft_eV": 2.42, "difference_as_percent": 0.2}, "search_by_charge": {"+2": "It found no state more than 0.05 eV lower.", "+1": "It found no state more than 0.05 eV lower.", "0": "It found no state more than 0.05 eV lower."}}, "g0w0": {"method": "Our DFT code ran G₀W₀ from r²SCAN, without spin–orbit coupling, on the host's own cell, with a k-mesh of 3×3×3, and on the defect's closed shells, with the supercell's 48 sites and one k-point. A closed shell's quasiparticle gives the level with the atoms held, and our own code corrects that for the cell's size, taking its charge as a point. VASP's energy of the relaxation that follows is added where an electron leaves, and subtracted where one arrives. A level that takes several electrons at once is the mean of its steps. These levels weren't converged in the cell's size or checked against measurements, and a d or f level can depend strongly on the functional from which G₀W₀ starts.", "host's_gap_eV": 3.4, "levels": {"(+2/+1)": {"r²SCAN's_level_as_percent_of_HSE06's_gap": 44, "G₀W₀'s_level_above_its_valence_band_eV": 1.58, "as_percent_of_its_gap": 46, "steps": [{"from_charge": 2, "to_charge": 1, "G₀W₀'s_level_with_the_atoms_held_eV": 2.41, "r²SCAN's_relaxation_energy_eV": 0.82, "change_in_a_larger_supercell_eV": -0.01}]}, "(+1/0)": {"r²SCAN's_level_as_percent_of_HSE06's_gap": 51, "G₀W₀'s_level_above_its_valence_band_eV": 1.69, "as_percent_of_its_gap": 50, "steps": [{"from_charge": 0, "to_charge": 1, "G₀W₀'s_level_with_the_atoms_held_eV": 1.13, "r²SCAN's_relaxation_energy_eV": 0.59, "change_in_a_larger_supercell_eV": -0.03}]}}}}, "HSE06": {"method": {"name": "HSE06 supercell at one k-point, with the atoms relaxed from where r²SCAN left them after a search in PBEsol, and corrected for its size, with r²SCAN's changes of energy in a larger supercell of 96 atoms", "program": "Our DFT code, after the semilocal runs in VASP 6.6.1, with our own scripts for the search, the relaxations and the size correction", "known_error": "As it's run here, against 18 measured levels of s and p elements on a site (13 in Si or Ge), this method was 0.08 eV off on average, or 9% of the gap (36% at worst), and mostly too high, where guessing mid-gap is 32% off. That passed our mark. The tests of the method as it's run here weren't blind: the calculation, and our rules for which values count, were refined after results on those cases had been seen, though nothing was fitted to them."}, "values": {"host_band_gap_eV": 3.03, "stable_charges": [2, 1, 0], "transition_levels": [{"charges": "+2/+1", "above_valence_band_eV": 1.46, "below_conduction_band_eV": 1.57}, {"charges": "+1/0", "above_valence_band_eV": 1.55, "below_conduction_band_eV": 1.49}], "capture_of_a_carrier": {"charge_before": 0, "captures": "hole", "zero_phonon_line_eV": 1.55, "relaxation_energy_eV": 0.63, "mean_phonon_energy_meV": 28, "huang_rhys_factor": 22.8, "classical_barrier_to_nonradiative_capture_eV": 0.33, "emission_peak_if_radiative_eV": 0.92, "emission_width_at_300_K_eV": 0.44}}}, "DD-RSH-CAM": {"method": {"name": "DD-RSH-CAM supercell at one k-point, with the atoms relaxed from where r²SCAN left them after a search in PBEsol, and corrected for its size, with r²SCAN's changes of energy in a larger supercell of 96 atoms", "program": "Our DFT code, after the semilocal runs in VASP 6.6.1, with our own scripts for the search, the relaxations and the size correction", "known_error": "As it's run here, against 16 measured levels of s and p elements on a site (13 in Si or Ge), this method was 0.10 eV off on average, or 10% of the gap (42% at worst), and mostly too high, where guessing mid-gap is 31% off. That passed our mark. It gave no value for 2 more. The tests of the method as it's run here weren't blind: the calculation, and our rules for which values count, were refined after results on those cases had been seen, though nothing was fitted to them."}, "values": {"host_band_gap_eV": 3.71, "stable_charges": [2, 1, 0], "transition_levels": [{"charges": "+2/+1", "above_valence_band_eV": 1.93, "below_conduction_band_eV": 1.78}, {"charges": "+1/0", "above_valence_band_eV": 1.97, "below_conduction_band_eV": 1.74}], "capture_of_a_carrier": {"charge_before": 1, "captures": "hole", "zero_phonon_line_eV": 1.93, "relaxation_energy_eV": 0.78, "mean_phonon_energy_meV": 32, "huang_rhys_factor": 24.3, "classical_barrier_to_nonradiative_capture_eV": 0.42, "emission_peak_if_radiative_eV": 1.14, "emission_width_at_300_K_eV": 0.5}}}}, "agreement": "The functionals r²SCAN, HSE06 and DD-RSH-CAM agree that this defect can turn positive (a donor level), and that it is stable at a charge of +2, +1 and 0. A level counts here however deep it is, and needn't dope the crystal. Of the levels that can be compared, (+2/+1) differs most: r²SCAN, HSE06 and DD-RSH-CAM put it 44%, 48% and 52% of the way up their gaps, and differ by 8% of the gap. These results aren't independent: the hybrids start from r²SCAN's structures and spins, or from each other's, and try no other charge, and r²SCAN takes HSE06's band edges.", "formation_energy_from_the_elements_in_mid_gap": {"about": "The guest comes from its element at 0 K, and any atom that it replaces returns to its own, so no compound limits their chemical potentials. The Fermi level is in the middle of HSE06's gap, and each method has its own lowest charge there. The elements have r²SCAN's structures and magnetic orders in each method, but for weak moments and moves worth under 0.05 eV, and any change that r²SCAN found in a larger supercell is added in each. Unless it's noted otherwise, the r²SCAN and rev-vdW-DF2 values are VASP's, shifted by our DFT code's difference from it on single points in r²SCAN. The HSE06 value comes from the same code and supercells as its levels, with no dispersion forces. The rev-vdW-DF2 value comes from single points in VASP on r²SCAN's structures and spins, at each charge within 0.5 eV of the lowest in r²SCAN. HSE06's and rev-vdW-DF2's formation energies haven't been checked against measurements. The charge in mid-gap is +1 in r²SCAN, +1 in HSE06, 0 in rev-vdW-DF2.", "r²SCAN": {"program": "VASP, shifted towards our DFT code", "charge": 1, "energy_eV": 2.42}, "HSE06": {"program": "our DFT code", "charge": 1, "energy_eV": 2.59, "by_charge_with_fermi_level_at_valence_band_top_eV": {"+2": -0.39, "+1": 1.08, "0": 2.62}}, "rev-vdW-DF2": {"program": "VASP, shifted towards our DFT code", "charge": 0, "energy_eV": 2.06}, "agreement": {"on_the_sign": "they agree", "spread_eV": 0.53, "spread_as_percent_of_the_mean_size": 22}}, "explaining_quantities": {"about": "These are for the first supercell, and the charges that came out stable, except those whose energy is only an estimate. Each functional relaxes from the last one's structure, and stops once it's predicted to gain under 8 meV more (16 in r²SCAN, after its first step), so distances may be a few hundredths of an Å off its own minimum, or still the last one's. One k-point can split bonds that should be equal, by as much as 6% for a soft centre in a narrow gap, and so a splitting of that size doesn't show a real distortion. A guest's move off its site may be false too. Orbitals are Kohn–Sham ones at the supercell's one k-point, which misses the band edges, and count from that functional's own valence-band top with no correction for the cell's charge, so they aren't transition levels. The nearest atoms needn't all be bonded.", "host_band_edges_on_r²SCAN's_structure_with_the_mean_potentials_aligned": {"r²SCAN": {"valence_band_top_eV": 0.0, "conduction_band_bottom_eV": 2.4}, "HSE06": {"valence_band_top_eV": -0.42, "conduction_band_bottom_eV": 2.62}}, "host_static_permittivity_in_r²SCAN_principal_values": [8.8, 8.8, 8.8], "r²SCAN": {"moments_and_shares": "within VASP's atomic spheres", "nearest_atoms_of_the_replaced_atom_Å": {"S": [2.34, 2.34, 2.34], "Se": [2.42]}, "by_charge": {"+2": {"nearest_atoms_Å": {"S": [2.41, 2.41, 2.42], "Se": [2.5]}, "guest_off_its_site_Å": 0.04, "largest_move_of_a_host_atom_Å": 0.13, "the_cell's_moment_μB": 0, "highest_filled_orbital": {"eV": -0.61, "percent_on_the_guest": 0}, "lowest_empty_orbital": {"eV": 1.96, "percent_on_the_guest": 34}}, "+1": {"no_atom_moved_in_this_functional": true, "nearest_atoms_Å": {"S": [2.59, 2.59, 2.59], "Se": [2.65]}, "guest_off_its_site_Å": 0.1, "largest_move_of_a_host_atom_Å": 0.28, "the_cell's_moment_μB": 1, "moment_on_the_guest_μB": 0.19, "highest_filled_orbital": {"eV": 1.04, "percent_on_the_guest": 30}, "lowest_empty_orbital": {"eV": 1.64, "percent_on_the_guest": 31}}, "0": {"no_atom_moved_in_this_functional": true, "nearest_atoms_Å": {"S": [2.68, 2.68, 2.71], "Se": [2.79]}, "guest_off_its_site_Å": 0.52, "largest_move_of_a_host_atom_Å": 0.5, "the_cell's_moment_μB": 0, "highest_filled_orbital": {"eV": 0.99, "percent_on_the_guest": 28}, "lowest_empty_orbital": {"eV": 3.09, "percent_on_the_guest": 38}}}}, "HSE06": {"moments_and_shares": "Hirshfeld's and Voronoi's, in our DFT code", "nearest_atoms_of_the_replaced_atom_Å": {"S": [2.34, 2.34, 2.34], "Se": [2.42]}, "by_charge": {"+2": {"nearest_atoms_Å": {"S": [2.43, 2.43, 2.43], "Se": [2.53]}, "guest_off_its_site_Å": 0.05, "largest_move_of_a_host_atom_Å": 0.15, "the_cell's_moment_μB": 0, "highest_filled_orbital": {"eV": -0.64, "percent_on_the_guest": 0}, "lowest_empty_orbital": {"eV": 2.56, "percent_on_the_guest": 26}}, "+1": {"nearest_atoms_Å": {"S": [2.56, 2.56, 2.56], "Se": [2.63]}, "guest_off_its_site_Å": 0.12, "largest_move_of_a_host_atom_Å": 0.26, "the_cell's_moment_μB": 1, "moment_on_the_guest_μB": 0.24, "highest_filled_orbital": {"eV": 1.34, "percent_on_the_guest": 26}, "lowest_empty_orbital": {"eV": 2.38, "percent_on_the_guest": 26}}, "0": {"nearest_atoms_Å": {"S": [2.66, 2.66, 2.69], "Se": [2.77]}, "guest_off_its_site_Å": 0.53, "largest_move_of_a_host_atom_Å": 0.48, "the_cell's_moment_μB": 0, "highest_filled_orbital": {"eV": 1.17, "percent_on_the_guest": 24}, "lowest_empty_orbital": {"eV": 3.74, "percent_on_the_guest": 28}}}}, "DD-RSH-CAM": {"moments_and_shares": "Hirshfeld's and Voronoi's, in our DFT code", "nearest_atoms_of_the_replaced_atom_Å": {"S": [2.34, 2.34, 2.34], "Se": [2.42]}, "by_charge": {"+2": {"nearest_atoms_Å": {"S": [2.4, 2.4, 2.4], "Se": [2.49]}, "guest_off_its_site_Å": 0.05, "largest_move_of_a_host_atom_Å": 0.13, "the_cell's_moment_μB": 0, "highest_filled_orbital": {"eV": -0.63, "percent_on_the_guest": 0}, "lowest_empty_orbital": {"eV": 3.4, "percent_on_the_guest": 26}}, "+1": {"nearest_atoms_Å": {"S": [2.56, 2.56, 2.56], "Se": [2.59]}, "guest_off_its_site_Å": 0.14, "largest_move_of_a_host_atom_Å": 0.26, "the_cell's_moment_μB": 1, "moment_on_the_guest_μB": 0.25, "highest_filled_orbital": {"eV": 1.54, "percent_on_the_guest": 27}, "lowest_empty_orbital": {"eV": 3.08, "percent_on_the_guest": 27}}, "0": {"nearest_atoms_Å": {"S": [2.64, 2.64, 2.67], "Se": [2.76]}, "guest_off_its_site_Å": 0.59, "largest_move_of_a_host_atom_Å": 0.47, "the_cell's_moment_μB": 0, "highest_filled_orbital": {"eV": 1.34, "percent_on_the_guest": 26}, "lowest_empty_orbital": {"eV": 4.37, "percent_on_the_guest": 28}}}}}, "structure": {"host": {"relaxed_in": "r²SCAN", "relaxed_by": "our DFT code", "cell": {"a": 5.459}, "sites": [["Zn", "4e", 0.2564, 0.2564, 0.2564], ["Se", "1a", 0, 0, 0], ["S", "3c", 0, 0.5, 0.5]], "starting_structure": "an ordered model of a disordered alloy, made by putting other elements into a structure from the Materials Project or the Crystallography Open Database and relaxing it with the learned potential PET-OMat"}, "defect_in_r²SCAN": {"supercell_vectors_Å": [[-5.459, -5.459, 5.459], [-5.459, 5.459, 5.459], [-5.459, 0.0, -10.918]], "the_16_nearest_atoms_from_the_guest_by_charge_Å": {"+2": [["S", 1.39, -1.4, 1.39], ["S", -1.4, 1.4, 1.39], ["S", 1.39, 1.39, -1.4], ["Se", -1.45, -1.44, -1.45], ["Zn", 2.75, 2.75, 0.1], ["Zn", 0.1, 2.75, 2.75], ["Zn", 2.76, 0.1, 2.76], ["Zn", -2.84, -0.03, 2.73], ["Zn", 2.74, -2.83, -0.02], ["Zn", -0.04, 2.74, -2.83], ["Zn", -2.84, 2.74, -0.05], ["Zn", 2.74, -0.04, -2.84], ["Zn", -0.02, -2.85, 2.75], ["Zn", -2.84, -2.84, 0.07], ["Zn", 0.07, -2.84, -2.85], ["Zn", -2.85, 0.09, -2.85]], "+1": [["S", -1.63, 1.43, 1.4], ["S", 1.41, 1.43, -1.63], ["S", 1.43, -1.63, 1.42], ["Se", -1.53, -1.52, -1.54], ["Zn", -0.04, 2.66, 2.66], ["Zn", 2.67, -0.03, 2.66], ["Zn", 2.67, 2.66, -0.04], ["Zn", -2.93, -0.08, 2.65], ["Zn", 2.66, -0.08, -2.92], ["Zn", -0.07, -2.94, 2.67], ["Zn", -2.94, 2.67, -0.11], ["Zn", -0.11, 2.67, -2.94], ["Zn", 2.68, -2.94, -0.08], ["Zn", -2.89, -2.89, -0.03], ["Zn", -0.02, -2.89, -2.9], ["Zn", -2.9, -0.01, -2.91]], "0": [["S", -2.03, 1.28, 1.19], ["S", 1.19, 1.29, -2.03], ["S", 1.25, -2.05, 1.24], ["Se", -1.62, -1.58, -1.63], ["Zn", 2.38, -0.33, 2.37], ["Zn", -0.37, 2.42, 2.38], ["Zn", 2.39, 2.43, -0.36], ["S", 1.01, 1.04, 3.7], ["S", 3.72, 1.05, 1.02], ["Zn", 2.39, -0.29, -3.19], ["Zn", -3.2, -0.3, 2.38], ["S", 1.01, 3.75, 1.01], ["Zn", -0.31, -3.22, 2.43], ["Zn", 2.44, -3.22, -0.33], ["Zn", -0.37, 2.46, -3.24], ["Zn", -3.25, 2.47, -0.36]]}}}, "notes": {"on all the methods": ["Charges from +2 to −4 were calculated, in a supercell of 48 atoms whose images lie 9.5 Å apart. There, at one mean-value k-point, away from Γ, VASP relaxed 57 defect structures with PBEsol, and then, with r²SCAN, the best at each charge that the defect held. A relaxation stops, often at its first step in the second functional, once it is predicted to gain under 4 meV more in the first or 8 meV in the second (16 after its first step), and that gain is counted. One that runs out of steps may have up to 50 meV left. The size correction (after Kumagai and Oba) uses a static permittivity of 8.8. Of the structures in PBEsol, 16 began from random distortions, at charges of +2, +1, 0 and −1. Where PBEsol left other forms near the best there, the lowest few were relaxed in r²SCAN too. Last, 14 in PBEsol began from the best structure of a nearby charge. That stage found no clearly lower state that is counted.", "At a charge of −4 at least one starting structure didn't settle, or moved atoms too far out for this cell, and is left out.", "Only the nearest neighbours are listed, so longer bonds may be left out.", "Every value leaves out spin–orbit coupling, which in r²SCAN narrows the host's gap by 0.05 eV (2%).", "The host was relaxed with its symmetry kept. On a coarser k-mesh that both codes took, VASP's gap with the supercell's PAW files differs from our DFT code's in HSE06 by −0.020 eV (−0.7%), and in DD-RSH-CAM by −0.018 eV (−0.5%).", "DD-RSH-CAM's share of exact exchange comes from the electronic permittivity in r²SCAN, and wasn't made self-consistent. Fitted to the screening in the random-phase approximation on r²SCAN's bands, its inverse range is 1.28 Å⁻¹.", "The search can still miss a lower structure. In 91 settled defects of a random sample, twelve further random starting structures at each charge that they held lowered the least energy at some Fermi level by over 0.1 eV in 11, in r²SCAN's first supercell. The median of those falls was 0.4 eV (17% of the gap), and the largest 1.9 eV. Counting unstable charges too, 27 of 424 states fell by over 0.1 eV. This record's values include no such further random structures.", "To scale any error here, 0.1 eV is 3.3% of this crystal's gap in HSE06. The tests and other runs of ours that the methods' notes cite mostly used earlier builds of the programs."], "on r²SCAN": ["Aligned by the mean electrostatic potential, HSE06's valence-band top lies 0.42 eV below r²SCAN's, and its conduction-band bottom 0.22 eV above r²SCAN's, whose gap is 2.40 eV with the supercell's settings. Unless it is said below, a deep level stays put while those edges move, so its depth changes by that edge's shift.", "With r²SCAN, VASP also relaxed the states that are stable or nearly so in a larger supercell, of 96 atoms whose images lie 13.4 Å apart, and corrected them likewise. That changed their energies by −0.04 eV at +2, −0.05 eV at +1 and −0.08 eV at 0. The results include those changes, while the structures and the relaxation that follows a capture are the first cell's. Any other charge takes the change of the nearest one that was repeated. Counting from the valence-band top, the first cell alone gave (+2/+1) at 1.34 eV; (+1/0) at 1.57 eV.", "No negative state was found to be stable in the gap (though the crossing (0/−1) lies only 0.33 eV inside the conduction band).", "At a charge of +2, it has 3 S at 2.41 Å and 1 Se at 2.50 Å, where Zn had 3 S at 2.34 Å and 1 Se at 2.42 Å. At a charge of +1, with one unpaired electron and 80% of the atoms' spin on one Sn and three S, it has 3 S at 2.59 Å and 1 Se at 2.65 Å, where Zn had 3 S at 2.34 Å and 1 Se at 2.42 Å. At a charge of 0, it has 3 S at 2.68 to 2.71 Å and 1 Se at 2.79 Å, where Zn had 3 S at 2.34 Å and 1 Se at 2.42 Å, and lies 0.5 Å off the site.", "At a charge of −2 it or the atoms near it can rearrange, but the best such structure that was found misses being stable by 0.74 eV where it comes nearest: it has 3 S at 2.72 to 2.78 Å, 2 Zn at 2.73 to 2.91 Å and 1 Se at 3.14 Å, where Zn had 3 S at 2.34 Å and 1 Se at 2.42 Å, and lies 0.5 Å off the site, and one Zn atom has moved 0.9 Å towards the defect's site.", "These energies put the crystal 8 meV per atom above its competing phases of other formulas, which is within the functional's error, so it is taken as level with them, which narrows the chemical potentials' range or fixes them.", "At a charge of 0 the defect can capture a hole from the valence-band top, which frees 1.54 eV. The atoms then move, by 6.0 amu^½ Å in mass-weighted distance, and give 0.59 eV to phonons, so the emission peaks at 0.95 eV. Of that relaxation, 0.10 eV is the correction for the cell's size, mostly for the ions' polarisation beyond it. The motion and its forces are only those within the cell. By the forces that set off that motion, the phonons' mean energy is 26 meV, and so the Huang–Rhys factor is 23. That makes the band 0.29 eV wide at half its height in the cold, and 0.43 eV at 300 K. The two states' parabolas cross 0.38 eV up, which is the classical barrier to capture without light. Any error in HSE06's gap passes into these energies. Stiff modes rule the phonons' mean energy, so the Huang–Rhys factor is a lower bound. In our tests of an earlier version of this method in GaN, emission peaks were 0.15 to 0.9 eV too low, or 4 to 26% of its gap.", "With the Fermi level at the valence-band top, the formation energy is 12.63 eV at a charge of −3 and 16.37 eV at −4. By these runs those charges are never stable, and in a larger cell the defect may not keep them.", "With the Fermi level less than 0.61 eV above the valence-band top its energy is below zero, so it would form until it had pushed the Fermi level back.", "The charge +1 is stable by only 0.10 eV, which is within this method's error, so it may not be stable at all. HSE06 often makes so wide a gap too narrow, by a few tenths of an eV or, in the widest, by over 2 eV, so levels may lie further from one edge or both than is given, and one just inside the true gap may be missed. The edges' error also passes into the formation energies of charged states, and of those with a shallow or localised carrier.", "The chemical potentials rest on energies at 0 K in r²SCAN, by our DFT code, of the elements, the host and any competing phases, each relaxed within its symmetry and searched for lower magnetic states in small cells. Those phases were picked from lists of known and predicted crystals by earlier calculations and learned potentials' estimates, so one may have been missed. Unmeasured cells that seem to be only the host with a little of the guest weren't counted.", "The formation energy depends only on the difference between the two chemical potentials, and other pairs may give the same."], "on HSE06": ["Our DFT code then relaxed the perfect cell and seven of the defect's structures in HSE06, on the same lattice. The perfect cell's atoms hardly moved. The valence-band top and the gap of 3.03 eV are HSE06's by our DFT code for the crystal's own cell, whose atoms were relaxed likewise, but on a k-mesh and with its symmetry kept. That hardly changed the gap.", "At each structure's end our DFT code searched for a lower electronic state, with the net spin free. The atoms were held in that search, so it can miss a state that is lower only once they have moved. For the states that count it found none more than 0.03 eV lower.", "With r²SCAN, VASP also relaxed the states that are stable or nearly so in a larger supercell, of 96 atoms whose images lie 13.4 Å apart, and corrected them likewise. That changed their energies by −0.04 eV at +2, −0.05 eV at +1 and −0.08 eV at 0. HSE06 wasn't run in that cell, and its energies at those charges are given the same changes. Any other charge takes the change of the nearest one that was repeated.", "As the Fermi level rises through the gap, the defect's charge goes from +2 to +1, then 0. (+2/+1) lies 1.46 eV above the valence-band top and 1.57 eV below the conduction-band bottom. (+1/0) lies 1.55 eV above the valence-band top and 1.49 eV below the conduction-band bottom. No negative state was found to be stable in the gap (though the crossing (0/−1) lies only 0.40 eV inside the conduction band).", "Counting from the valence-band top, the study from r²SCAN's energies, in the same gap, has (+2/+1) at 1.33 eV; (+1/0) at 1.54 eV.", "At a charge of +2, it has 3 S at 2.43 Å and 1 Se at 2.53 Å, where Zn had 3 S at 2.34 Å and 1 Se at 2.42 Å. At a charge of +1, with one unpaired electron and 75% of the atoms' spin on one Sn and three S, it has 3 S at 2.56 Å and 1 Se at 2.63 Å, where Zn had 3 S at 2.34 Å and 1 Se at 2.42 Å. At a charge of 0, it has 3 S at 2.66 to 2.69 Å and 1 Se at 2.77 Å, where Zn had 3 S at 2.34 Å and 1 Se at 2.42 Å, and lies 0.5 Å off the site.", "The defect's own relaxation in HSE06 gained 0.00 eV at +2, 0.01 eV at +1, 0.01 eV at 0, 0.01 eV at −1, 0.02 eV at −2, 0.03 eV at −3 and 0.03 eV at −4.", "At a charge of 0 the defect can capture a hole from the valence-band top, which frees 1.55 eV. The atoms then move, by 5.9 amu^½ Å in mass-weighted distance, and give 0.63 eV to phonons, so the emission peaks at 0.92 eV. Of that relaxation, 0.11 eV is the correction for the cell's size, mostly for the ions' polarisation beyond it. The motion and its forces are only those within the cell. By the forces that set off that motion, the phonons' mean energy is 28 meV, and so the Huang–Rhys factor is 23. That makes the band 0.31 eV wide at half its height in the cold, and 0.44 eV at 300 K. The two states' parabolas cross 0.33 eV up, which is the classical barrier to capture without light. Any error in HSE06's gap passes into these energies. Stiff modes rule the phonons' mean energy, so the Huang–Rhys factor is a lower bound. This hybrid's light, as it's calculated here, wasn't checked against measurement.", "The charge +1 is stable by only 0.05 eV, which is within this method's error, so it may not be stable at all. HSE06 often makes so wide a gap too narrow, by a few tenths of an eV or, in the widest, by over 2 eV, so levels may lie further from one edge or both than is given, and one just inside the true gap may be missed."], "on DD-RSH-CAM": ["Our DFT code then relaxed the perfect cell and seven of the defect's structures in DD-RSH-CAM, on the same lattice. The perfect cell's atoms hardly moved. The valence-band top and the gap of 3.71 eV are DD-RSH-CAM's by our DFT code for the crystal's own cell, whose atoms were relaxed likewise, but on a k-mesh and with its symmetry kept. That widened the gap by 0.01 eV. DD-RSH-CAM's share of exact exchange falls from 100% at short range to 18% at long range, which is the inverse of the crystal's electronic permittivity, and is half way between at 0.4 Å.", "At each structure's end our DFT code searched for a lower electronic state, with the net spin free. The atoms were held in that search, so it can miss a state that is lower only once they have moved. For the states that count it found none more than 0.03 eV lower.", "With r²SCAN, VASP also relaxed the states that are stable or nearly so in a larger supercell, of 96 atoms whose images lie 13.4 Å apart, and corrected them likewise. That changed their energies by −0.04 eV at +2, −0.05 eV at +1 and −0.08 eV at 0. DD-RSH-CAM wasn't run in that cell, and its energies at those charges are given the same changes. Any other charge takes the change of the nearest one that was repeated.", "As the Fermi level rises through the gap, the defect's charge goes from +2 to +1, then 0. (+2/+1) lies 1.93 eV above the valence-band top and 1.78 eV below the conduction-band bottom. (+1/0) lies 1.97 eV above the valence-band top and 1.74 eV below the conduction-band bottom. No negative state was found to be stable in the gap (though the crossing (0/−1) lies only 0.18 eV inside the conduction band).", "Counting from the valence-band top, the study from r²SCAN's energies, in HSE06's gap of 3.0 eV, has (+2/+1) at 1.33 eV; (+1/0) at 1.54 eV. That puts (+2/+1) 1.70 eV and (+1/0) 1.49 eV below HSE06's conduction-band bottom.", "At a charge of +2, it has 3 S at 2.40 Å and 1 Se at 2.49 Å, where Zn had 3 S at 2.34 Å and 1 Se at 2.42 Å. At a charge of +1, with one unpaired electron and 78% of the atoms' spin on one Sn and three S, it has 3 S at 2.56 Å and 1 Se at 2.59 Å, where Zn had 3 S at 2.34 Å and 1 Se at 2.42 Å. At a charge of 0, it has 3 S at 2.64 to 2.67 Å and 1 Se at 2.76 Å, where Zn had 3 S at 2.34 Å and 1 Se at 2.42 Å, and lies 0.6 Å off the site.", "At a charge of −2 it can rearrange, but the best such structure that was found misses being stable by 0.49 eV where it comes nearest: it has 3 S at 2.71 to 2.77 Å, 2 Zn at 2.81 to 2.91 Å and 1 Se at 3.11 Å, where Zn had 3 S at 2.34 Å and 1 Se at 2.42 Å, and lies 0.6 Å off the site, and one S atom has moved 0.8 Å away from the defect's site.", "The defect's own relaxation in DD-RSH-CAM gained 0.00 eV at +2, 0.04 eV at +1, 0.04 eV at 0, 0.02 eV at −1, 0.07 eV at −2, 0.10 eV at −3 and 0.10 eV at −4.", "At a charge of +1 the defect can capture a hole from the valence-band top, which frees 1.93 eV. The atoms then move, by 3.7 amu^½ Å in mass-weighted distance, and give 0.78 eV to phonons, so the emission peaks at 1.14 eV. Of that relaxation, 0.12 eV is the correction for the cell's size, mostly for the ions' polarisation beyond it. The motion and its forces are only those within the cell. By the forces that set off that motion, the phonons' mean energy is 32 meV, and so the Huang–Rhys factor is 24. That makes the band 0.37 eV wide at half its height in the cold, and 0.50 eV at 300 K. The two states' parabolas cross 0.42 eV up, which is the classical barrier to capture without light. Any error in DD-RSH-CAM's gap passes into these energies. Stiff modes rule the phonons' mean energy, so the Huang–Rhys factor is a lower bound. This hybrid's light, as it's calculated here, wasn't checked against measurement.", "The charge +1 is stable by only 0.02 eV, which is within this method's error, so it may not be stable at all."]}, "run_times": ["HSE06 single point, with a search for lower states, in our DFT code, 2 runs (48 atoms): 111 to 168 s each on 8 vCPUs (AMD EPYC, Intel Xeon).", "HSE06 relaxation, with a search for lower states, in our DFT code, 8 runs (48 atoms): 55 to 630 s each on 8 vCPUs (AMD EPYC, Intel Xeon).", "HSE06 band edges of the host in our DFT code (8 atoms): 5 s on 16 vCPUs (AMD EPYC).", "HSE06 relaxation of the host's own cell in our DFT code (8 atoms): 12 s on 8 vCPUs (AMD EPYC).", "HSE06 band edges of the host in our DFT code (8 atoms): 9 s on 8 vCPUs (AMD EPYC).", "DD-RSH-CAM single point, with a search for lower states, in our DFT code, 2 runs (48 atoms): 58 to 128 s each on 8 vCPUs (AMD EPYC).", "DD-RSH-CAM relaxation, with a search for lower states, in our DFT code, 8 runs (48 atoms): 63 to 1,206 s each on 8 vCPUs (AMD EPYC, Intel Xeon).", "DD-RSH-CAM band edges of the host in our DFT code (8 atoms): 8 s on 16 vCPUs (AMD EPYC).", "DD-RSH-CAM relaxation of the host's own cell in our DFT code (8 atoms): 11 s on 8 vCPUs (AMD EPYC).", "DD-RSH-CAM band edges of the host in our DFT code (8 atoms): 12 s on 8 vCPUs (AMD EPYC).", "HSE06 single point of a reference in our DFT code, 2 runs (2 atoms): 12 to 15 s each on 8 vCPUs (AMD EPYC).", "r²SCAN single point, with a search for lower states, in our DFT code, 4 runs (48 atoms): 29 to 175 s each on 8 vCPUs (AMD EPYC, Intel Xeon).", "r²SCAN single point of a reference in our DFT code, 2 runs (2 atoms): 4 s each on 8 vCPUs (AMD EPYC).", "G₀W₀ of the host in our DFT code (8 atoms): 8 s on 16 vCPUs (AMD EPYC).", "G₀W₀ of a doped supercell in our DFT code, 2 runs (48 atoms): 118 to 158 s each on 16 vCPUs (AMD EPYC)."]}